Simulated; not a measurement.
{"formula": "CsInTe2", "space_group": "C2/c", "property": "relaxed structure and ground state", "method": {"name": "r²SCAN+D4", "program": "dft", "in_general": "The crystal is relaxed with density functional theory in a plane-wave PAW code, using r²SCAN+D4, with spin. That is r²SCAN, a meta-GGA functional, with the D4 correction for dispersion forces. DFT starts from a learned potential's guess (PET-MAD or PET-OMat) where that lies near the starting structure, and from the starting structure too where the guess goes far. A few collinear magnetic orders are tried wherever a moment survives, and the relaxation keeps the starting symmetry unless such an order lowers it. All this is at 0 K, for perfectly ordered crystals, without zero-point energy, spin–orbit coupling or a Hubbard U. D4 adds an attraction between pairs of atoms, whose strength goes by their elements, their numbers of neighbours and their estimated charges, and a term for triples. For many elements the pairs' strength can change abruptly with the number of neighbours, which put steps of up to 40 meV per atom in the energies of their measured crystals as we scaled the cells. Such steps turned up with Be, Na, Mg, K, Ca, Cr, Mn, Fe, Co, Ni, Rb, Sr, Tc, Ru, Pd, In, Sn, Cs, Ba, Eu, Re, Os, Tl and Pb, though seldom with some of them. Smaller ones, of up to about 7 meV per atom, also turned up with some of the other elements, most often Mo and W.", "caveats": ["Spin–orbit coupling, which is left out, may narrow this gap. In our tests on 257 tellurides, pooled over methods from PBE and r²SCAN to hybrids and G₀W₀, it took 0.2 eV off the gap in the median, and up to 0.6."]}, "notes": ["The dispersion term of r²SCAN+D4 can change abruptly with an atom's number of neighbours. As we scaled measured crystals' cells, this put steps of up to 8 meV per atom in the energies of some with In, and of up to 5 meV per atom in the energies of some with Cs. We didn't check this crystal or its elements' references for such a step. One could make its cell and energy wrong."], "values": {"volume_Å3_per_atom": 43.71, "density_g_per_cm3": 4.78, "formation_energy_eV_per_atom": -0.916, "band_gap_eV": 1.91, "least_direct_gap_eV": 1.91, "magnetic_order": "none"}, "structure": {"cell": {"a": 12.484, "b": 12.484, "c": 18.212, "beta": 99.78}, "sites": [["Cs", "8f", 0.0351, 0.1863, 0.3959], ["Cs", "8f", 0.2164, 0.4362, 0.1124], ["In", "8f", 0.1029, 0.1884, 0.6648], ["In", "8f", 0.1457, 0.4373, 0.8338], ["Te", "4e", 0, 0.422, 0.25], ["Te", "4e", 0, 0.9516, 0.25], ["Te", "8f", 0.0463, 0.3132, 0.9311], ["Te", "8f", 0.2049, 0.0616, 0.5691], ["Te", "8f", 0.2354, 0.1871, 0.2511]], "relaxed_in": "r²SCAN+D4", "starting_structure": "a measured one from the Crystallography Open Database", "before_relaxation": {"space_group": "C2/c", "cell": {"a": 12.355, "b": 12.362, "c": 18.105, "beta": 99.89}, "sites": [["Cs", "8f", 0.0361, 0.1874, 0.3966], ["Cs", "8f", 0.2154, 0.4372, 0.1108], ["In", "8f", 0.1031, 0.1877, 0.6654], ["In", "8f", 0.1458, 0.4369, 0.8336], ["Te", "4e", 0, 0.4222, 0.25], ["Te", "4e", 0, 0.9527, 0.25], ["Te", "8f", 0.0461, 0.3127, 0.9304], ["Te", "8f", 0.2049, 0.0614, 0.5698], ["Te", "8f", 0.235, 0.1878, 0.2507]]}}, "measured": ["Measured at an unlisted temperature: a = 12.355 Å, b = 12.362 Å, c = 18.105 Å and β = 99.89° (Lin et al., Inorganic Chemistry, 2013; COD 4336326). The relaxed volume is 2.7% larger. In the measured cell, the relaxed fractional coordinates put every atom within 0.04 Å of its measured place."], "notes_on_the_results": {"notes": ["Relaxed CsInTe₂: space group C2/c, 32 atoms in the primitive cell, 43.71 Å³ per atom, 4.78 g/cm³", "Neighbours: Cs1 has 8 Te (6 at 3.82 to 3.94 and 2 at 4.43 to 4.49 Å) and 2 Cs at 4.41 and 4.42 Å. Cs2 has 8 Te at 3.92 to 4.50 Å and 2 Cs at 4.41 and 4.42 Å. In1 and In2 have 4 Te at 2.79 to 2.81 Å [InTe₄ tetrahedron, angles 103 to 114°]. Te1, Te2 and Te5 have 2 In at 2.79 Å (102° apart) and 4 Cs at 3.93 to 3.99 Å. Te3 and Te4 have 2 In at 2.80 to 2.81 Å (103 to 104° apart) and 4 Cs (2 at 3.82 to 3.93 and 2 at 4.43 to 4.50 Å).", "Formation energy: −0.916 eV per atom, from bcc Cs (space group Im-3m), fcc In (space group Fm-3m, not its usual form) and trigonal Te (space group P3_121).", "Magnetism: no moments survive from a start with parallel spins.", "Band gap (r²SCAN+D4): 1.91 eV, direct, at Γ. Spin–orbit coupling, which is left out, may narrow this gap. In our tests on 257 tellurides, pooled over methods from PBE and r²SCAN to hybrids and G₀W₀, it took 0.2 eV off the gap in the median, and up to 0.6."]}, "run_times": {"this_calculation": ["The learned potential PET-MAD, first guess at the structure, which DFT may not use (32 atoms): 13 s on 4 vCPUs (AMD EPYC).", "r²SCAN+D4 single point (32 atoms, 9 k-points, spin-polarised): 25 s on 16 vCPUs (Intel Xeon).", "r²SCAN+D4 relaxation, 2 runs (32 atoms): 40 s (30 k-points, 2 steps) and 79 s (9 k-points, 5 steps) on 16 vCPUs (Intel Xeon).", "r²SCAN+D4 single point with band energies, 2 runs (32 atoms, 9 k-points): 36 s (bands at 29 k-points) and 1.8 min (bands at 46 k-points) on 16 vCPUs (Intel Xeon).", "Together these used 78 vCPU-minutes."]}}